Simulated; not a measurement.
{"formula": "Pt3Au5", "space_group": "Cmmm", "property": "relaxed structure and formation energy", "method": {"name": "r²SCAN", "program": "dft", "known_error": "On alloys and other crystals with few anions or none in our tests, it missed measured formation enthalpies by 0.05 eV per atom and volumes by 1.5% on average. Its competing phases and elements may have used any of our builds. Put on one zero, their energies agreed within 0.13 meV per atom in nine of ten, but about one magnetic run in fifty ended in another state."}, "notes": ["A learned potential took the relaxation's first steps, and DFT finished it. No distortion of lower symmetry was looked for, except any that an order of spins or orbitals brings, so the crystal may be unstable against one.", "The values with spin–orbit coupling rest on a further run, with no atom moved. All the others leave it out.", "The hull is built from a list of measured and predicted phases of these elements, in the same method. Most of those were relaxed by a learned potential and then loosely by DFT, which in a few left the potential's cell as it was.", "In our tests the cohesive energies of 22 transition metals missed by 0.4 eV per atom on average, and a compound carries its elements' errors in proportion.", "The states at the Fermi level are averaged over about 0.1 eV.", "A label such as Pt1 counts that element's sites, in the structure's order.", "The formation energy is relative to fcc Pt and fcc Au.", "Our list of phases has no other structure of this formula, so none was compared."], "values": {"formation_energy_eV_per_atom": 0.053, "energy_above_hull_meV_per_atom": 53, "cohesive_energy_eV_per_atom": 4.22, "band_gap_eV": 0.0, "states_at_fermi_level_per_eV_per_atom": 0.47, "unenhanced_sommerfeld_coefficient_mJ_per_K2_per_mol_of_atoms": 1.11, "density_g_per_cm3": 19.64, "volume_Å3_per_atom": 16.59, "magnetic_order": "none", "formation_energy_with_spin_orbit_eV_per_atom": 0.046, "band_gap_with_spin_orbit_eV": 0.0, "states_at_fermi_level_with_spin_orbit_per_eV_per_atom": 0.51, "dimensions_of_bonding": 3, "is_polar": false, "nearest_neighbours_Å": {"Pt–Pt": 2.82, "Pt–Au": 2.84, "Au–Au": 2.85}, "neighbours": {"Pt1": "4 Pt at 2.82 Å and 8 Au at 2.87 Å [cuboctahedron]", "Pt2": "2 Pt at 2.82 Å and 10 Au at 2.84 to 2.90 Å [cuboctahedron]", "Au1": "8 Au at 2.87 Å and 4 Pt at 2.88 Å [cuboctahedron]", "Au2": "6 Au (4 at 2.85 and 2 at 2.87 Å) and 6 Pt at 2.87 Å [cuboctahedron]", "Au3": "6 Pt (2 at 2.84, 2 at 2.87 and 2 at 2.90 Å) and 6 Au (4 at 2.85 and 2 at 2.87 Å) [cuboctahedron]"}, "lowest_mixture_of_other_formulas": [{"formula": "Au", "share_of_atoms": 0.625}, {"formula": "Pt", "share_of_atoms": 0.375}], "energy_above_that_mixture_meV_per_atom": 53}, "structure": {"cell": {"a": 8.179, "b": 8.069, "c": 4.023}, "sites": [["Pt", "2a", 0, 0, 0], ["Pt", "4j", 0, 0.2449, 0.5], ["Au", "2b", 0.5, 0, 0], ["Au", "4e", 0.25, 0.25, 0], ["Au", "4h", 0.2498, 0, 0.5]], "relaxed_in": "r²SCAN", "before_relaxation": {"source": "a guess, made by putting other elements into a known structure and scaling its cell", "space_group": "Cmmm", "cell": {"a": 7.982, "b": 8.265, "c": 4.115}, "sites": [["Pt", "2a", 0, 0, 0], ["Pt", "4j", 0, 0.2593, 0.5], ["Au", "2b", 0.5, 0, 0], ["Au", "4e", 0.25, 0.25, 0], ["Au", "4h", 0.2497, 0, 0.5]]}}, "notes_on_the_results": {"notes": ["No lower state came from starting with parallel or opposed spins."]}, "run_times": {"relaxation_and_ground_state": ["The learned potential PET-MAD, first guess at the structure, which DFT may not use (8 atoms): 14 s on 4 vCPUs (AMD EPYC).", "r²SCAN single point, 11 runs: from 10 s (8 atoms, 216 k-points, light settings) to 59 s (16 atoms, 108 k-points, spin-polarised, light settings) on 4 vCPUs (AMD EPYC), summing to 4.5 min.", "r²SCAN single point (16 atoms, 108 k-points, spin-polarised, light settings): 16 s on 16 vCPUs (AMD EPYC).", "r²SCAN relaxation (8 atoms, 300 k-points, 7 steps): 12 s on 16 vCPUs (AMD EPYC).", "r²SCAN single point with band energies (8 atoms, 320 k-points, bands at 274 k-points): 13 s on 16 vCPUs (AMD EPYC).", "r²SCAN single point with density of states (8 atoms, 128 k-points, 1,024-point k-mesh for the density of states): 22 s on 4 vCPUs (AMD EPYC).", "r²SCAN+SOC single point with density of states (8 atoms, 128 k-points, 1,024-point k-mesh for the density of states): 25 s on 16 vCPUs (AMD EPYC).", "Together these used 38 vCPU-minutes."]}}